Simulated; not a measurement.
{"material": "amorphous Ba₀.₈Nb₀.₂O₁.₃ on GaN", "family": "amorphous insulators on GaN and silicon carbide", "design": {"channel": "GaN", "host": "Ba", "guest": "Nb", "share": 0.2, "nitrogen": 0}, "what": "one cell of amorphous Ba₀.₈Nb₀.₂O₁.₃", "formula": "Ba32Nb8O52", "method": "Quenched from the melt with the learned potential PET-MAD, which also gave the vibrations, and relaxed with its cell in r²SCAN (our DFT code). The gap with vibrations is from one snapshot, so its difference from the gap at rest is noisy. A gap is at Γ. It passes over one filled level for every 20 anions, and up to as many empty ones that are spread over fewer than ten atoms. Our DFT code is version 0.2.0, and VASP is version 6.6.1, in our patched build r10. PET-MAD gives forces in two ways, as the gradient of its energy and by a quicker direct prediction, which needn't agree with it. This cell was quenched with the gradient, and the glasses in the method's own check against measurements with the direct forces. The optical permittivity is from r²SCAN in VASP.", "check_against_measurements": {"summary": "Barriers for holes were compared with 18 photoemission values from three groups, mostly of simple oxides on GaN. A change of insulator within one group's values was 0.63 eV off, against 1.03 eV for predicting no change, but among the metal oxides alone it was hardly better than predicting no change. Barriers for electrons failed the same check (1.6 eV off, no better than no change), and oxynitrides, the interface's own dipole and the other properties are unchecked.", "properties": {"barrier for holes": {"bar": "missed, with an error in a change of 0.63 eV, where 0.5 was allowed and predicting no change gives 1.03", "least_change_taken_as_resolved": "0.65 eV"}}, "failed": {"barrier for electrons": "an error in a change of 1.63 eV, against a bar of 0.50 and 1.60 for predicting no change"}}, "known_limit": "Against 12 measured cases on GaN and SiC, ten of this method's conduction edges were within about 0.8 eV, as often high as low. MgO's was about 3 eV too low, and that of an oxide of Al and Ti 1.5 eV too high. So a change in the barrier for electrons between insulators was no better than predicting none.", "caveats": ["By our own rule, a cell is partly crystallised if its cations' strongest Bragg peak is over half a perfect crystal's. Glassy ones have 0.15 to 0.4 of it, and some lie between.", "The hybrid's gaps of these glasses can miss those of real films by about 2 eV either way. Silica's is 9.9 eV against a measured 8.9 (Afanas'ev and Stesmans, 2000), and MgO's barriers on GaN are 2.3 eV for holes and 0.1 for electrons, against a measured 1.2 and 2.8 (Supardan and colleagues, 2019)."], "quench_ps": 14.1, "partly_crystallised": false, "density_g_cm3": 4.721, "optical_permittivity_zz": 3.237, "gap_ev": {"r2scan": 2.823, "hse06": 3.682, "dielectric_dependent_pbe0": 4.878, "dielectric_dependent_pbe0_with_vibrations": 4.538}, "cations": {"Ba": {"anions_around": 5.406, "median_bond_angstrom": 2.723}, "Nb": {"anions_around": 4.0, "median_bond_angstrom": 1.855}}, "largest_force_left_ev_angstrom": 0.035, "structure_from_learned_potential": {"lattice_angstrom": [[12.829, 0.0, 0.0], [0.0, 12.829, 0.0], [0.0, 0.0, 12.829]], "sites_fractional": [["Ba", 0.2189, 0.3759, 0.6939], ["Ba", 0.1652, 0.978, 0.7935], ["O", 0.1186, 0.2035, 0.8066], ["O", 0.9345, 0.9324, 0.794], ["Ba", 0.5691, 0.6298, 0.1179], ["O", 0.426, 0.3311, 0.2835], ["Ba", 0.5852, 0.0188, 0.929], ["O", 0.3912, 0.3919, 0.6128], ["Ba", 0.2374, 0.0264, 0.4891], ["Ba", 0.2862, 0.7083, 0.6003], ["O", 0.1709, 0.5751, 0.6948], ["O", 0.4297, 0.0282, 0.5198], ["Ba", 0.7891, 0.7797, 0.928], ["Nb", 0.9958, 0.2803, 0.8226], ["O", 0.5223, 0.4436, 0.0448], ["O", 0.8753, 0.2105, 0.3833], ["O", 0.9371, 0.1379, 0.1506], ["Ba", 0.3513, 0.8936, 0.0512], ["O", 0.7601, 0.954, 0.997], ["O", 0.1467, 0.7271, 0.4544], ["Nb", 0.086, 0.7936, 0.0747], ["O", 0.846, 0.8856, 0.5715], ["O", 0.3098, 0.2046, 0.0815], ["O", 0.6038, 0.0347, 0.3172], ["O", 0.3193, 0.4131, 0.8634], ["O", 0.2624, 0.9004, 0.6544], ["O", 0.8324, 0.1026, 0.6509], ["O", 0.0579, 0.0704, 0.3518], ["Nb", 0.9095, 0.981, 0.6593], ["O", 0.6343, 0.6214, 0.8736], ["Ba", 0.9987, 0.8559, 0.414], ["Ba", 0.2333, 0.6818, 0.2928], ["Ba", 0.474, 0.2131, 0.5758], ["Ba", 0.2384, 0.5865, 0.8765], ["Ba", 0.3044, 0.3807, 0.4304], ["Ba", 0.4674, 0.1314, 0.1994], ["O", 0.5533, 0.2126, 0.0078], ["O", 0.7247, 0.3606, 0.9384], ["O", 0.6885, 0.3947, 0.7083], ["Ba", 0.7445, 0.7082, 0.5334], ["O", 0.0475, 0.4118, 0.4382], ["Ba", 0.3273, 0.3861, 0.1195], ["Ba", 0.7099, 0.2177, 0.7739], ["O", 0.7319, 0.7214, 0.1099], ["O", 0.363, 0.5847, 0.4357], ["O", 0.0043, 0.3953, 0.9081], ["O", 0.9736, 0.7374, 0.0059], ["O", 0.2246, 0.222, 0.5318], ["O", 0.5839, 0.8369, 0.8177], ["Ba", 0.6068, 0.3619, 0.3332], ["Ba", 0.7906, 0.3888, 0.5472], ["O", 0.038, 0.0117, 0.6003], ["O", 0.517, 0.7468, 0.5005], ["O", 0.1859, 0.484, 0.2625], ["O", 0.3443, 0.9965, 0.8797], ["O", 0.6108, 0.5567, 0.3991], ["O", 0.2063, 0.7166, 0.0561], ["Nb", 0.5227, 0.7116, 0.8553], ["O", 0.4539, 0.7219, 0.9814], ["Ba", 0.175, 0.0978, 0.1695], ["Nb", 0.4924, 0.6413, 0.4071], ["O", 0.4665, 0.7073, 0.2798], ["Ba", 0.4633, 0.9171, 0.3629], ["Ba", 0.8831, 0.6549, 0.2174], ["Nb", 0.9318, 0.1115, 0.2949], ["O", 0.5238, 0.9629, 0.0981], ["Nb", 0.6202, 0.3376, 0.0348], ["O", 0.0558, 0.7821, 0.2161], ["O", 0.9509, 0.4635, 0.2185], ["O", 0.6989, 0.3319, 0.1559], ["Ba", 0.715, 0.081, 0.4623], ["O", 0.3139, 0.9914, 0.2525], ["Ba", 0.8082, 0.5059, 0.8062], ["O", 0.5229, 0.1503, 0.7578], ["Ba", 0.4449, 0.951, 0.6993], ["O", 0.841, 0.5736, 0.6296], ["O", 0.0849, 0.279, 0.2438], ["O", 0.8513, 0.9947, 0.3152], ["O", 0.8822, 0.6996, 0.4028], ["Ba", 0.6973, 0.9177, 0.1828], ["Ba", 0.8934, 0.3244, 0.0787], ["Ba", 0.9313, 0.0277, 0.9772], ["Ba", 0.0328, 0.215, 0.5313], ["O", 0.4254, 0.6554, 0.764], ["Ba", 0.3588, 0.1987, 0.8914], ["O", 0.9464, 0.3269, 0.6931], ["O", 0.1141, 0.9309, 0.0323], ["O", 0.8952, 0.2026, 0.8921], ["Nb", 0.0636, 0.4103, 0.2928], ["Ba", 0.4974, 0.4521, 0.7583], ["O", 0.649, 0.2617, 0.4915], ["Ba", 0.0242, 0.5893, 0.5503]]}, "structure_after_r2scan": {"lattice_angstrom": [[12.875, 0.266, 0.058], [0.266, 13.3, 0.191], [0.058, 0.191, 12.27]], "sites_fractional": [["Ba", 0.1893, 0.4032, 0.7748], ["Ba", 0.1609, 0.9789, 0.7857], ["O", 0.0524, 0.1748, 0.7913], ["O", 0.9422, 0.9138, 0.7946], ["Ba", 0.6028, 0.6129, 0.1145], ["O", 0.4115, 0.3043, 0.3358], ["Ba", 0.6169, 0.0285, 0.9124], ["O", 0.3589, 0.3464, 0.6765], ["Ba", 0.2344, 0.0143, 0.4715], ["Ba", 0.2879, 0.7053, 0.5998], ["O", 0.18, 0.5801, 0.7111], ["O", 0.4245, 0.0118, 0.5094], ["Ba", 0.8114, 0.7809, 0.9206], ["Nb", 0.9457, 0.2706, 0.8081], ["O", 0.5205, 0.4244, 0.1122], ["O", 0.8775, 0.1998, 0.3698], ["O", 0.9525, 0.1388, 0.1374], ["Ba", 0.3688, 0.9083, 0.0491], ["O", 0.7787, 0.9473, 0.9909], ["O", 0.1511, 0.7168, 0.4534], ["Nb", 0.0967, 0.8153, 0.0771], ["O", 0.8356, 0.8928, 0.5702], ["O", 0.3324, 0.2043, 0.0696], ["O", 0.6087, 0.0148, 0.3284], ["O", 0.3056, 0.4591, 0.9188], ["O", 0.2593, 0.8872, 0.6508], ["O", 0.8291, 0.0925, 0.6758], ["O", 0.066, 0.0669, 0.3409], ["Nb", 0.9068, 0.9744, 0.6611], ["O", 0.6502, 0.6313, 0.8888], ["Ba", 0.0061, 0.8546, 0.4185], ["Ba", 0.2447, 0.6764, 0.2858], ["Ba", 0.4449, 0.1922, 0.5534], ["Ba", 0.2664, 0.6372, 0.893], ["Ba", 0.2829, 0.3772, 0.4702], ["Ba", 0.4725, 0.1267, 0.2095], ["O", 0.5589, 0.2923, 0.9102], ["O", 0.7262, 0.4279, 0.012], ["O", 0.6666, 0.4248, 0.7032], ["Ba", 0.7494, 0.7217, 0.5342], ["O", 0.0631, 0.4018, 0.4398], ["Ba", 0.3177, 0.3812, 0.1214], ["Ba", 0.6777, 0.2326, 0.7246], ["O", 0.7499, 0.7246, 0.1164], ["O", 0.3799, 0.5689, 0.4497], ["O", 0.9877, 0.3747, 0.8919], ["O", 0.9975, 0.7463, 0.0077], ["O", 0.2218, 0.1965, 0.524], ["O", 0.5961, 0.8419, 0.8212], ["Ba", 0.5885, 0.3449, 0.3272], ["Ba", 0.7644, 0.4228, 0.5314], ["O", 0.0297, 0.0042, 0.5895], ["O", 0.5331, 0.7281, 0.4939], ["O", 0.1751, 0.5002, 0.2539], ["O", 0.337, 0.006, 0.8686], ["O", 0.6188, 0.5356, 0.3882], ["O", 0.2249, 0.7479, 0.0666], ["Nb", 0.5391, 0.7197, 0.8592], ["O", 0.4667, 0.7261, 0.9888], ["Ba", 0.1846, 0.1091, 0.1543], ["Nb", 0.5032, 0.6245, 0.4046], ["O", 0.4694, 0.6885, 0.2725], ["Ba", 0.4716, 0.8994, 0.3625], ["Ba", 0.9083, 0.66, 0.213], ["Nb", 0.9369, 0.1007, 0.2848], ["O", 0.5382, 0.9833, 0.0839], ["Nb", 0.6155, 0.3444, 0.0354], ["O", 0.064, 0.7986, 0.2228], ["O", 0.9422, 0.4624, 0.2281], ["O", 0.6613, 0.2487, 0.1366], ["Ba", 0.7204, 0.08, 0.4631], ["O", 0.3237, 0.9924, 0.2454], ["Ba", 0.7967, 0.5032, 0.811], ["O", 0.5237, 0.1173, 0.7353], ["Ba", 0.4425, 0.9401, 0.6983], ["O", 0.8416, 0.5811, 0.6302], ["O", 0.1027, 0.299, 0.2166], ["O", 0.8596, 0.9883, 0.3062], ["O", 0.8973, 0.7009, 0.4094], ["Ba", 0.7074, 0.9135, 0.1814], ["Ba", 0.8916, 0.3239, 0.0886], ["Ba", 0.9297, 0.0428, 0.9576], ["Ba", 0.032, 0.2087, 0.5324], ["O", 0.4426, 0.6693, 0.7648], ["Ba", 0.378, 0.1923, 0.864], ["O", 0.9017, 0.3256, 0.6746], ["O", 0.1109, 0.9483, 0.0258], ["O", 0.8382, 0.2206, 0.8931], ["Nb", 0.0679, 0.4147, 0.287], ["Ba", 0.4783, 0.4551, 0.7668], ["O", 0.643, 0.2567, 0.5072], ["Ba", 0.0249, 0.5878, 0.5473]]}, "run_times": ["r²SCAN and HSE06 on the channel's crystal in our DFT code (4 atoms): 11 s on 16 vCPUs (Intel Xeon).", "melt and quench of the insulator on the channel with PET-MAD, 10 runs (269 atoms): 1,080 to 2,506 s each on 16 vCPUs (AMD EPYC).", "r²SCAN relaxation of the stack in our DFT code, 10 runs (359 atoms): 585 to 1,638 s each on 16 vCPUs (Intel Xeon).", "melt, quench and vibrations of the glass with PET-MAD, on its energy's gradient, 6 runs (92 atoms): 3,452 to 3,531 s each on 4 vCPUs (AMD EPYC).", "r²SCAN relaxation of the glass in our DFT code, 6 runs (92 atoms): 336 to 816 s each on 16 vCPUs (AMD EPYC).", "levels of the glass in our DFT code, once with HSE06 and twice with dielectric-dependent PBE0, 6 runs (92 atoms): 296 to 708 s each on 16 vCPUs (AMD EPYC, Intel Xeon)."]}